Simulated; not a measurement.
{"material": "amorphous SiO₂/largely crystalline HfO₂ with an oxide layer of 75% C and 25% Lu", "family": "dipole layers between amorphous silica and largely crystalline hafnia", "design": {"dopant": "Lu", "codopant": "C", "share": 75}, "added_cations_1e14_per_cm2": {"C": 5.44, "Lu": 1.81}, "method": "Learned potentials made this structure. NEP89 quenched the two films, and PET-MAD relaxed them, and then, with every mass set to 25 u, melted the middle of the stack at 5000 K, held it at 3200 K for 4.5 ps, cooled it to 1400 K in 9 ps and then to 100 K, and relaxed it. r²SCAN at 500 eV (PAW, Γ point, dipole correction) then relaxed it for up to 12 steps, towards 0.12 eV/Å. Atoms tagged 0 stayed where the potentials put them, and those tagged 2 moved as one body. The undoped stacks' and crystalline oxides' values were calculated beforehand in the DFT code, with the same PAW files. A threshold shift is the vacuum step of a blank, which is the same stack with a layer of HfO₂, less this stack's. In trials with C alone, no chain of bonds joined the silica to the hafnia in 12 of 16 cells. The shift of such a cell is that of two separate faces with the oxide between them, and not of a bonded gate stack. About half of the carbon was free CO₂.", "check_against_measurements": "This method missed its check: for six elements, differences between mean shifts were 0.32 V off, where 0.25 was allowed and predicting no change gives 0.44. That supports a large change's direction, and not its size. The other quantities are unchecked. No measured shift was compared for C. No measured shift was compared for Lu.", "limits": "There is no silicon channel, gate metal or fixed charge, and the layer was put at the interface by hand. The potentials have no explicit long-range electrostatics. PET-MAD's energies favour large dipoles more than r²SCAN's do, so it probably exaggerates differences between layers. The slab's free faces can set its gap. The melt's height is fixed by an assumed volume for each oxide, which the added thickness mostly repeats.", "note": "This is one small glass. Its step scatters from glass to glass by 0.6 to 1.2 V, depending on the layer, so only the mean of many is a prediction. A state's shares are as the DFT code divides it among the atoms, and another division would give other shares.", "zero_of_the_shifts": "The blank only adds HfO₂ to HfO₂, which should shift nothing, yet its vacuum step lies 0.26 ± 0.05 V from that of the stack with no layer, for an unknown cause. So the zero of these shifts is unsure by about that much, and those from the blank were mostly more negative than the measured ones.", "threshold_shift_of_all_cells_V": {"mean": -0.466, "standard_error": 0.112, "cells": 119, "mean_from_the_stack_with_no_layer": -0.196}, "r2SCAN": {"vacuum_step_hafnia_less_silica_eV": -1.451, "slab_gap_eV": 4.027, "highest_filled_state_shares": {"Si": 0.0, "O": 0.95, "Hf": 0.05, "C": 0.0, "Lu": 0.0}, "lowest_empty_state_shares": {"Si": 0.0, "O": 0.39, "Hf": 0.6, "C": 0.0, "Lu": 0.0}, "threshold_shift_V": -0.401, "largest_force_left_eV_per_angstrom": 0.286, "dopants": {"C": {"effective_coordination_number": 2.63, "oxygen_bond_angstrom": 1.241, "share_of_its_oxygens_on_Si": 0.06, "share_of_its_oxygens_on_Hf": 0.56}, "Lu": {"effective_coordination_number": 5.09, "oxygen_bond_angstrom": 2.189, "share_of_its_oxygens_on_Si": 0.11, "share_of_its_oxygens_on_Hf": 0.56}}, "Si_O_Si_bridges": 47, "oxygens_on_one_Si": 2, "O_O_bonds": 0}, "structure_from_the_learned_potentials": {"cell_angstrom": [10.5, 10.5, 30.0], "elements": "Si Si Si O O O O O Si O O O O O O O O O Si O Si O O O Si O O O O O Si O Si O O Si Si O Si Si Si O O O Si O O O Si O O Si O Si Si O O O O O O O O Si O O O Si Si O Si Si Hf O O Hf Hf O Hf O O O O O O Hf O Hf O Hf Hf O O Hf Hf O O O O Hf O O Hf O O O O Hf Hf Hf O Hf O O O O O Hf O O O O O Hf O Hf Hf O Hf O O O Hf O Hf O O O O O Hf O O O C C Lu O O O O C C O O O O O O O O C O Lu C O O", "tags": "10100011001001011011010010101011010110001111011001101101000110010101100012212221222112122222121212221112112111221111212111212122111122222121112111111111111111111111111", "positions_angstrom": [[5.296, 7.983, 11.405], [5.356, 6.507, 5.884], [5.47, 1.664, 9.238], [4.18, 5.397, 5.723], [1.628, 4.806, 5.651], [1.114, 8.47, 7.818], [4.535, 2.398, 10.376], [5.196, 3.901, 12.323], [8.049, 5.33, 6.096], [6.78, 2.412, 8.549], [10.289, 0.7, 12.233], [6.089, 2.103, 6.032], [2.906, 4.525, 7.947], [3.807, 3.274, 14.808], [0.042, 10.028, 6.019], [9.101, 3.158, 11.762], [5.537, 6.494, 12.022], [6.75, 5.894, 5.291], [3.043, 5.576, 9.164], [6.26, 9.133, 12.022], [1.043, 8.726, 6.226], [5.511, 7.98, 9.8], [2.514, 9.02, 5.667], [9.442, 9.755, 8.352], [0.381, 1.864, 9.461], [4.476, 9.098, 7.57], [3.764, 8.318, 11.727], [7.927, 3.803, 6.604], [2.013, 9.996, 12.464], [8.487, 1.21, 6.801], [9.949, 4.208, 10.832], [1.54, 1.105, 10.313], [0.017, 8.71, 8.976], [0.249, 5.098, 11.947], [3.513, 2.834, 6.01], [0.976, 10.492, 11.365], [9.087, 1.541, 11.546], [0.571, 7.324, 5.565], [4.574, 1.642, 6.383], [4.758, 7.742, 8.404], [4.535, 2.451, 12.015], [9.384, 1.401, 9.956], [6.048, 0.377, 10.052], [5.263, 1.096, 12.5], [0.358, 5.767, 6.004], [0.513, 3.417, 9.864], [0.56, 9.254, 10.393], [5.62, 6.753, 7.467], [9.351, 6.058, 8.53], [1.761, 5.842, 10.107], [9.032, 5.015, 9.751], [4.083, 9.208, 5.989], [4.29, 5.158, 10.125], [1.613, 5.949, 11.721], [9.804, 0.37, 7.223], [9.677, 7.399, 9.334], [4.896, 7.964, 5.265], [0.142, 5.61, 7.625], [4.504, 1.344, 7.988], [7.742, 0.848, 12.04], [3.014, 5.384, 12.368], [0.369, 1.413, 7.928], [4.37, 0.25, 5.566], [4.525, 5.253, 11.739], [9.456, 5.36, 5.269], [1.414, 7.405, 12.372], [3.315, 7.041, 8.57], [2.561, 8.507, 12.804], [6.332, 0.204, 11.646], [8.207, 6.273, 7.416], [3.06, 4.377, 6.324], [7.349, 2.369, 7.013], [4.59, 3.985, 16.687], [9.921, 5.198, 24.679], [6.424, 8.005, 24.734], [7.92, 10.46, 20.567], [1.174, 9.156, 24.303], [9.923, 10.448, 24.68], [8.172, 3.906, 24.308], [5.784, 2.418, 16.424], [1.173, 7.686, 22.913], [1.171, 5.162, 22.721], [2.922, 5.199, 24.675], [0.782, 8.182, 18.06], [6.857, 7.961, 17.529], [2.923, 1.323, 23.205], [6.064, 9.786, 16.557], [8.175, 9.155, 24.308], [6.42, 2.756, 24.735], [6.422, 1.319, 23.21], [1.172, 3.906, 24.303], [8.17, 2.435, 22.921], [9.79, 4.195, 20.759], [2.924, 6.572, 23.205], [7.913, 4.798, 20.668], [4.681, 10.412, 22.722], [6.497, 9.086, 20.773], [2.924, 8.009, 24.73], [4.678, 5.163, 22.723], [4.673, 3.906, 24.305], [9.826, 0.837, 21.122], [2.685, 6.295, 20.964], [1.229, 0.637, 20.466], [8.173, 7.685, 22.919], [8.373, 0.284, 18.698], [0.87, 3.593, 17.534], [8.172, 5.159, 22.725], [5.091, 6.966, 17.59], [9.813, 9.631, 17.844], [2.305, 7.568, 19.276], [4.675, 7.687, 22.917], [9.92, 1.32, 23.208], [4.882, 5.226, 18.532], [9.138, 8.559, 19.728], [10.028, 6.968, 21.006], [6.48, 6.244, 21.164], [8.172, 10.41, 22.725], [4.859, 0.86, 17.217], [6.422, 5.196, 24.682], [3.46, 3.859, 20.711], [4.469, 7.6, 19.674], [3.246, 1.073, 21.103], [1.171, 10.412, 22.721], [4.671, 2.32, 20.212], [9.926, 8.008, 24.731], [4.625, 9.554, 20.679], [4.676, 9.156, 24.306], [1.17, 2.435, 22.914], [1.291, 4.34, 20.697], [3.289, 7.758, 17.436], [6.396, 1.265, 21.077], [1.342, 2.539, 20.07], [6.424, 6.57, 23.209], [4.673, 2.437, 22.915], [9.922, 6.571, 23.206], [6.423, 10.446, 24.684], [2.924, 10.449, 24.673], [0.703, 0.444, 18.566], [2.921, 2.758, 24.729], [6.135, 3.82, 20.414], [4.681, 5.52, 20.556], [9.796, 4.966, 15.033], [9.923, 2.758, 24.732], [2.443, 9.259, 20.25], [7.073, 9.029, 16.831], [9.214, 7.317, 20.082], [2.011, 8.878, 16.13], [8.501, 6.436, 19.485], [8.127, 3.714, 18.339], [3.068, 0.331, 16.55], [0.6, 6.845, 15.388], [10.446, 5.902, 15.202], [1.676, 4.534, 17.72], [2.91, 8.414, 14.338], [5.294, 5.727, 16.087], [2.629, 4.788, 16.921], [1.818, 2.291, 14.673], [4.903, 0.288, 19.144], [9.115, 2.356, 16.747], [4.074, 2.553, 18.262], [1.538, 5.315, 18.794], [2.892, 2.678, 14.161], [8.239, 9.271, 16.429], [1.266, 1.516, 16.694], [8.631, 3.028, 17.551], [0.311, 10.203, 16.161], [3.077, 2.436, 12.847]]}, "structure_after_r2SCAN": {"cell_angstrom": [10.5, 10.5, 30.0], "elements": "Si Si Si O O O O O Si O O O O O O O O O Si O Si O O O Si O O O O O Si O Si O O Si Si O Si Si Si O O O Si O O O Si O O Si O Si Si O O O O O O O O Si O O O Si Si O Si Si Hf O O Hf Hf O Hf O O O O O O Hf O Hf O Hf Hf O O Hf Hf O O O O Hf O O Hf O O O O Hf Hf Hf O Hf O O O O O Hf O O O O O Hf O Hf Hf O Hf O O O Hf O Hf O O O O O Hf O O O C C Lu O O O O C C O O O O O O O O C O Lu C O O", "tags": "10100011001001011011010010101011010110001111011001101101000110010101100012212221222112122222121212221112112111221111212111212122111122222121112111111111111111111111111", "positions_angstrom": [[5.268, 7.964, 11.342], [5.356, 6.507, 5.884], [5.486, 1.649, 9.221], [4.18, 5.397, 5.723], [1.628, 4.806, 5.651], [1.114, 8.47, 7.818], [4.571, 2.411, 10.336], [5.143, 3.894, 12.335], [8.049, 5.33, 6.096], [6.78, 2.412, 8.549], [10.318, 0.699, 12.247], [6.089, 2.103, 6.032], [2.906, 4.525, 7.947], [3.914, 2.653, 14.668], [0.042, 10.028, 6.019], [9.053, 3.12, 11.739], [5.458, 6.509, 12.048], [6.75, 5.894, 5.291], [3.037, 5.574, 9.159], [6.18, 9.117, 12.024], [1.043, 8.726, 6.226], [5.592, 7.938, 9.76], [2.514, 9.02, 5.667], [9.442, 9.755, 8.352], [0.384, 1.842, 9.466], [4.476, 9.098, 7.57], [3.698, 8.303, 11.438], [7.927, 3.803, 6.604], [2.034, 9.952, 12.452], [8.487, 1.21, 6.801], [9.904, 4.179, 10.821], [1.556, 1.099, 10.312], [0.017, 8.71, 8.976], [0.207, 5.063, 11.939], [3.513, 2.834, 6.01], [0.994, 10.488, 11.365], [9.09, 1.498, 11.552], [0.571, 7.324, 5.565], [4.574, 1.642, 6.383], [4.758, 7.742, 8.404], [4.539, 2.436, 11.96], [9.402, 1.347, 9.968], [6.051, 0.359, 10.037], [5.288, 1.107, 12.476], [0.358, 5.767, 6.004], [0.478, 3.396, 9.865], [0.562, 9.265, 10.386], [5.62, 6.753, 7.467], [9.351, 6.058, 8.53], [1.731, 5.796, 10.075], [9.007, 5.007, 9.741], [4.083, 9.208, 5.989], [4.27, 5.159, 10.136], [1.567, 5.908, 11.683], [9.804, 0.37, 7.223], [9.684, 7.395, 9.336], [4.896, 7.964, 5.265], [0.142, 5.61, 7.625], [4.504, 1.344, 7.988], [7.764, 0.759, 12.024], [2.955, 5.355, 12.361], [0.369, 1.413, 7.928], [4.37, 0.25, 5.566], [4.475, 5.249, 11.752], [9.456, 5.36, 5.269], [1.374, 7.396, 12.251], [3.315, 7.041, 8.57], [2.587, 8.436, 12.617], [6.327, 0.177, 11.631], [8.207, 6.273, 7.416], [3.06, 4.377, 6.324], [7.349, 2.369, 7.013], [4.836, 3.446, 16.419], [10.178, 4.593, 24.36], [6.682, 7.4, 24.416], [8.164, 9.867, 20.254], [1.432, 8.551, 23.985], [10.18, 9.843, 24.362], [8.429, 3.301, 23.99], [6.039, 1.89, 16.13], [1.43, 7.082, 22.594], [1.428, 4.557, 22.402], [3.179, 4.594, 24.356], [0.989, 7.646, 17.769], [7.114, 7.365, 17.129], [3.18, 0.718, 22.886], [6.233, 9.195, 16.25], [8.432, 8.55, 23.989], [6.677, 2.151, 24.417], [6.679, 0.714, 22.891], [1.429, 3.302, 23.984], [8.428, 1.83, 22.603], [10.051, 3.636, 20.441], [3.181, 5.968, 22.886], [8.172, 4.22, 20.342], [4.938, 9.807, 22.404], [6.732, 8.508, 20.456], [3.181, 7.404, 24.412], [4.935, 4.558, 22.404], [4.93, 3.301, 23.987], [10.081, 0.242, 20.806], [2.951, 5.735, 20.662], [1.477, 0.058, 20.155], [8.431, 7.08, 22.6], [8.578, -0.259, 18.386], [1.037, 3.102, 17.27], [8.429, 4.554, 22.406], [5.312, 6.432, 17.251], [10.005, 9.088, 17.529], [2.529, 7.002, 18.961], [4.932, 7.082, 22.598], [10.178, 0.715, 22.889], [5.163, 4.685, 18.206], [9.349, 7.994, 19.403], [10.267, 6.425, 20.684], [6.746, 5.661, 20.839], [8.429, 9.805, 22.407], [5.084, 0.33, 16.891], [6.679, 4.592, 24.363], [3.724, 3.296, 20.381], [4.706, 7.035, 19.349], [3.512, 0.488, 20.784], [1.428, 9.807, 22.402], [4.934, 1.75, 19.903], [10.183, 7.403, 24.412], [4.87, 8.992, 20.347], [4.934, 8.551, 23.987], [1.428, 1.83, 22.595], [1.548, 3.762, 20.382], [3.498, 7.207, 17.132], [6.64, 0.669, 20.762], [1.603, 1.961, 19.756], [6.681, 5.965, 22.89], [4.93, 1.832, 22.597], [10.179, 5.966, 22.888], [6.68, 9.841, 24.365], [3.181, 9.844, 24.355], [0.896, -0.12, 18.28], [3.178, 2.154, 24.41], [6.397, 3.24, 20.079], [4.94, 4.962, 20.228], [9.64, 4.832, 15.198], [10.18, 2.153, 24.414], [2.682, 8.702, 19.915], [7.281, 8.47, 16.478], [9.451, 6.749, 19.752], [2.235, 8.414, 15.891], [8.761, 5.857, 19.147], [8.373, 3.097, 18.003], [3.254, -0.14, 16.291], [0.743, 6.508, 15.059], [10.435, 5.667, 15.125], [1.879, 4.013, 17.442], [3.139, 8.17, 14.068], [5.446, 5.205, 15.748], [2.849, 4.234, 16.662], [1.803, 1.977, 14.474], [5.156, -0.279, 18.804], [9.376, 1.761, 16.394], [4.326, 2.003, 17.965], [1.762, 4.804, 18.517], [2.892, 2.331, 13.984], [8.433, 8.778, 16.084], [1.435, 1.018, 16.458], [8.877, 2.417, 17.208], [0.505, 9.706, 15.87], [3.017, 2.348, 12.651]]}, "run_times": ["melt and quench of 2 cells with the learned potential PET-MAD, 64 runs (167 atoms): 2,391 to 5,762 s each on 4 vCPUs (AMD EPYC, Intel Xeon).", "r²SCAN relaxation, 122 runs (167 atoms): 195 to 1,183 s each on 16 vCPUs (AMD EPYC, Intel Xeon).", "HSE06 single point, 4 runs (167 atoms): 502 to 599 s each on 16 vCPUs (AMD EPYC).", "r²SCAN relaxation (167 atoms): 534 s on 16 vCPUs (AMD EPYC)."]}